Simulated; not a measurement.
{"formula": "Sc2Pd3Si2", "space_group": "Pbam", "property": "relaxed structure and formation energy", "method": {"name": "r²SCAN", "program": "dft", "known_error": "On alloys and other crystals with few anions or none in our tests, it missed measured formation enthalpies by 0.05 eV per atom and volumes by 1.5% on average. Its competing phases and elements may have used any of our builds. Put on one zero, their energies agreed within 0.13 meV per atom in nine of ten, but about one magnetic run in fifty ended in another state."}, "notes": ["A learned potential took the relaxation's first steps, and DFT finished it. No distortion of lower symmetry was looked for, except any that an order of spins or orbitals brings, so the crystal may be unstable against one.", "The hull is built from a list of measured and predicted phases of these elements, in the same method. Most of those were relaxed by a learned potential and then loosely by DFT, which in a few left the potential's cell as it was.", "In our tests the cohesive energies of 22 transition metals missed by 0.4 eV per atom on average, and a compound carries its elements' errors in proportion.", "The states at the Fermi level are averaged over about 0.1 eV.", "A label such as Pd1 counts that element's sites, in the structure's order.", "The formation energy is relative to hcp Sc (ferromagnetic in r²SCAN, unlike the real metal; the moments lower that metal by about 40 meV per Sc atom), fcc Pd (ferromagnetic in r²SCAN, unlike the real metal; the moments lower that metal by about 10 meV per Pd atom) and diamond Si.", "Our list of phases has no other structure of this formula, so none was compared."], "structure": {"cell": {"a": 6.406, "b": 8.732, "c": 4.032}, "sites": [["Sc", "4g", 0.1087, 0.3288, 0], ["Pd", "2a", 0, 0, 0], ["Pd", "4h", 0.1917, 0.5848, 0.5], ["Si", "4h", 0.0759, 0.8529, 0.5]], "relaxed_in": "r²SCAN", "before_relaxation": {"source": "a calculated one, made by putting other elements into a structure from the Materials Project or the Crystallography Open Database and relaxing it with the learned potential PET-OMat", "space_group": "Pbam", "cell": {"a": 6.437, "b": 8.851, "c": 4.043}, "sites": [["Sc", "4g", 0.1082, 0.3289, 0], ["Pd", "2a", 0, 0, 0], ["Pd", "4h", 0.1923, 0.5858, 0.5], ["Si", "4h", 0.0771, 0.8524, 0.5]]}}, "values": {"formation_energy_eV_per_atom": -0.981, "energy_above_hull_meV_per_atom": 0, "cohesive_energy_eV_per_atom": 5.22, "band_gap_eV": 0.0, "states_at_fermi_level_per_eV_per_atom": 0.3, "unenhanced_sommerfeld_coefficient_mJ_per_K2_per_mol_of_atoms": 0.71, "density_g_per_cm3": 6.85, "volume_Å3_per_atom": 16.11, "magnetic_order": "none", "dimensions_of_bonding": 3, "is_polar": false, "nearest_neighbours_Å": {"Pd–Si": 2.44, "Sc–Si": 2.82}, "neighbours": {"Sc": "4 Si (2 at 2.82 and 2 at 2.86 Å), 8 Pd at 2.89 to 3.20 Å and 3 Sc (1 at 3.30 and 2 at 3.49 Å)", "Pd1": "4 Si at 2.44 Å, 4 Pd at 2.92 Å and 4 Sc (2 at 2.92 and 2 at 2.95 Å)", "Pd2": "3 Si (1 at 2.46, 1 at 2.51 and 1 at 2.52 Å), 3 Pd (1 at 2.87 and 2 at 2.92 Å) and 6 Sc (2 at 2.89, 2 at 3.06 and 2 at 3.20 Å) [distorted cuboctahedron]", "Si": "5 Pd at 2.44 to 2.52 Å, 1 Si at 2.75 Å and 4 Sc (2 at 2.82 and 2 at 2.86 Å)"}, "lowest_mixture_of_other_formulas": [{"formula": "ScPd2Si", "space_group": "Pnma", "share_of_atoms": 0.571, "formation_energy_eV_per_atom": -0.954, "structure_is_by_analogy": true}, {"formula": "ScPdSi", "space_group": "Pmmn", "share_of_atoms": 0.429, "formation_energy_eV_per_atom": -1.01, "structure_is_by_analogy": true}], "energy_above_that_mixture_meV_per_atom": -3}, "notes_on_the_results": {"notes": ["The relaxed crystal is itself among the listed phases, one built by analogy with a form of Sc₂Pt₃Si₂.", "No lower state came from starting with parallel spins."]}, "run_times": {"relaxation_and_ground_state": ["The learned potential PET-MAD, first guess at the structure, which DFT may not use (14 atoms): 14 s on 4 vCPUs (AMD EPYC).", "r²SCAN single point, 4 runs (14 atoms): from 16 s (144 k-points, light settings) to 23 s (144 k-points, spin-polarised, light settings) on 4 vCPUs (AMD EPYC), summing to 79 s.", "r²SCAN single point (14 atoms, 420 k-points): 11 s on 16 vCPUs (AMD EPYC).", "r²SCAN relaxation (14 atoms, 168 k-points, 6 steps): 13 s on 16 vCPUs (AMD EPYC).", "r²SCAN single point with band energies (14 atoms, 180 k-points, bands at 195 k-points): 16 s on 16 vCPUs (AMD EPYC).", "Together these used 17 vCPU-minutes."]}}